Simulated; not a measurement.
{"formula": "TiGa2Al", "space_group": "I4/mmm", "property": "Bader charges", "method": {"name": "r²SCAN, with Bader's analysis of the density", "program": "our DFT code", "known_error": "In our tests on over 100 crystals, our DFT code's and VASP's mean charges of an element differed by 0.01 e in the median, and by about 0.3 e at most, in perchlorates, where our DFT code's match a calculation with all the electrons."}, "notes": ["A Bader charge is not an oxidation state: in a salt it's usually smaller, and in an alloy it also counts how the atoms share the space.", "Our own script averages the atoms' charges, and gives any maximum of the density on a bond between two like atoms of a non-metal or metalloid to those atoms.", "Electrons between the atoms, as in an electride, count as an atom's unless the density has a maximum there."], "values": {"mean_charges_e": {"Ti": 1.03, "Ga": -0.64, "Al": 0.25}, "mean_basin_volumes_Å3": {"Ti": 11.6, "Ga": 17.8, "Al": 14.1}}, "structure": {"cell": {"a": 3.795, "c": 8.51}, "sites": [["Ti", "2a", 0, 0, 0], ["Ga", "4d", 0, 0.5, 0.25], ["Al", "2b", 0, 0, 0.5]], "relaxed_in": "r²SCAN", "starting_structure": "a calculated one from the Open Quantum Materials Database"}, "ground_state": {"method": "r²SCAN", "program": "our DFT code", "energy_above_hull_meV_per_atom": 48, "magnetic_order": "none"}, "notes_on_the_results": {"notes": ["The remaining notes are on the crystal's structure and ground state.", "The crystal lies 48 meV per atom above another structure of this formula, one from OQMD in space group I-4m2."]}, "run_times": {"this_property": ["Our DFT code, r²SCAN single point with Bader charges (4 atoms, 3,888 k-points): 28 s on 4 vCPUs (Intel Xeon)."]}}